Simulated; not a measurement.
{"formula": "CsAgNpS3", "space_group": "Cmcm", "property": "effective masses", "method": {"name": "r²SCAN+rVV10 without spin–orbit coupling or phonons, as the bare bands' conductivity masses, averaged over each edge's carriers at 300 K", "program": "The DFT code and BoltzTraP2 26.3.1", "known_error": "We have no test on magnets or on bands as narrow as its electrons', whose masses depend strongly on the functional, and whose real carriers often hop as small polarons."}, "notes": ["A carrier's mass is the harmonic mean over directions.", "The distance to the next band is the least at one k-point, among the states within 0.1 eV of the edge.", "A density-of-states mass is that of one band with both spins which would hold as many carriers.", "The moments are held in their order, which a real crystal may have lost at 300 K. Another order, even of nearly the same energy, can halve or double a heavy mass.", "In reality an actinide's 5f bands are much changed by spin–orbit coupling and by correlation, which are left out, so the figures for any edge that is made of them are only a rough guide.", "Coordinates of k are in the reciprocal axes of the conventional cell.", "The remaining notes are on the crystal's structure and ground state.", "A partly filled 5f shell has several states in r²SCAN, and a calculation can end in one that is up to 0.1 eV per atom above the lowest, with another gap and another ranking of the magnetic orders.", "The ground state's moments on neptunium are the spins alone, without the orbital moments that spin–orbit coupling brings. The real moments on neptunium, and their order, may be quite different, or they may vanish.", "r²SCAN puts the filled 5f levels of neptunium too high and the empty ones too low, so the real gap may be much wider than r²SCAN's.", "r²SCAN+rVV10 can choose the wrong magnetic order, or give one to a crystal that really has none."], "caution": "Some of these results are doubtful; see the notes after them.", "values": {"electron_mass_mₑ": 4.6, "electron_masses_by_direction_mₑ": {"along a": 2.9, "along c": 3.5, "along b": 38}, "electron_density_of_states_mass_mₑ": 5.9, "effective_density_of_conduction_states_at_300_K_per_cm3": 3.6e+20, "conduction_bottom_at": "near k = (0.4, 0, 0)", "distance_to_the_next_conduction_band_of_its_spin_eV": 0.0, "distance_to_the_conduction_bottom_of_the_other_spin_eV": 0.82, "hole_mass_mₑ": 2.9, "hole_masses_by_direction_mₑ": {"along a": 1.7, "along c": 2.4, "along b": 28}, "hole_density_of_states_mass_mₑ": 4.4, "effective_density_of_valence_states_at_300_K_per_cm3": 2.4e+20, "valence_top_at": "zone-boundary point k = (0, 1, 0)", "distance_to_the_next_valence_band_of_its_spin_eV": 0.0, "distance_to_the_valence_top_of_the_other_spin_eV": 0.36}, "structure": {"cell": {"a": 4.102, "b": 15.105, "c": 10.474}, "sites": [["Cs", "4c", 0, 0.2589, 0.25], ["Ag", "4c", 0, 0.5447, 0.25], ["Np", "4a", 0, 0, 0], ["S", "4c", 0, 0.9456, 0.25], ["S", "8f", 0, 0.383, 0.5382]], "relaxed_in": "r²SCAN+rVV10", "starting_structure": "a measured one from the Crystallography Open Database"}, "ground_state": {"method": "r²SCAN+rVV10", "program": "dft", "energy_above_hull_meV_per_atom": 0, "magnetic_order": "ferromagnetic", "kind_of_order_is_decided_in_this_method": false}, "notes_on_the_results": {"notes": ["HSE06 puts the conduction bottom at zone-boundary point k = (0.5, 0.5, 0), so the electrons' masses may differ from these.", "The gap of these bands, 0.91 eV, is well under HSE06's, 2.02, so their edges may be other states than the real ones, or have other shapes.", "The remaining notes are on the crystal's structure and ground state.", "The magnetic order is undecided, since the lowest states are too close to rank with confidence."]}, "run_times": {"this_property": ["r²SCAN+rVV10 single point with band energies, 7 runs (12 atoms, 120 k-points, spin-polarised): from 2.5 min (bands at 1 k-point) to 3.9 min (bands at 320 k-points) on 16 vCPUs (AMD EPYC), summing to 22 min.", "BoltzTraP2, band interpolation and Boltzmann transport (12 atoms, 14 bands, 597 irreducible k-points): 16 s on 4 vCPUs (Intel Xeon).", "Together these used 5.9 vCPU-hours."]}}